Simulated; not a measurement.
{"material": "amorphous Ga₀.₇Si₀.₃O₁.₆₅ on InGaAs₂", "family": "amorphous insulators on silicon, germanium and other cubic channels", "design": {"channel": "InGaAs2", "host": "Ga", "guest": "Si", "share": 0.3, "nitrogen": 0}, "what": "one periodic stack of amorphous Ga₀.₇Si₀.₃O₁.₆₅ and InGaAs₂(001), with two interfaces", "formula": "Ga68In24As40O116Si19", "method": "A stack is periodic, with two abrupt interfaces on InGaAs₂(001), and has no native oxide, interlayer, hydrogen or fixed charge. Both of the channel's faces end in Ga and In. The insulator has just enough extra anions to take the electrons of the faces' cut bonds. The channel is an unstrained, ordered cell of eight atoms, and not a random alloy. The insulator was melted and quenched between the faces by the learned potential PET-MAD, with every mass set to 25 u, under restraints that keep the channel whole, its back bonds free of anions, the anions apart and the film unpolarised. Then r²SCAN relaxed it for up to about eight steps at one k-point, with the channel's inner planes held, and lined up the two sides by the potentials at their atoms. The insulator's edges are medians over 6 cells of the glass alone, which PET-MAD quenched and r²SCAN relaxed. They are from PBE0 with 1/ε∞ of exact exchange, in one snapshot of PET-MAD's zero-point and 300 K vibrations. The channel's edges are HSE06's at r²SCAN's lattice, with the valence edge raised as spin–orbit coupling raises r²SCAN's. The code is our DFT code, but for the channel's lattice and spin–orbit shift and the glass's ε∞, which are VASP's.", "check_against_measurements": {"summary": "This method failed its check, against internal photoemission from one group on 12 channels and photoemission from seven groups on silicon. Between channels, a change in the insulator's conduction edge over the channel's valence edge was 0.68 eV off (root mean square), where 0.5 was allowed and predicting no change gives 0.70. A change of insulator was 0.69 eV off for electrons, against 0.64, and 0.87 for holes, against 0.92. Without silica, both were about twice as far off as predicting no change. Against internal photoemission, the conduction edges of insulators other than silica lay 0.5 eV too low on silicon, on average, and 0.5 eV too high on germanium. Barriers for holes were 0.7 eV too high on average, and Al₂O₃'s and HfO₂'s on silicon 0.9 to 2.3 eV too high. Nine of the alloy channels weren't compared, SiGe among them. The channel's gap, which the barrier for electrons subtracts, is unchecked, as are the density, the permittivity and the bonds.", "properties": {}}, "caveats": ["The potential feels no long-range field, and it sets where the ions near the interface end up, and so the interface's dipole. Melting eight pairs again in r²SCAN moved their mean barriers by up to 0.7 eV, and the standard errors leave that out.", "A stack has a gap if r²SCAN gives it over 0.3 eV at its one k-point. The others are averaged in, and the mean is unsound if they are the majority.", "By our own rule, a cell is partly crystallised if its cations' strongest Bragg peak is over half a perfect crystal's. Glassy ones have 0.15 to 0.4 of it, and some lie between.", "The hybrid's gaps of these glasses can miss those of real films by about 2 eV either way. Silica's is 9.9 eV against a measured 8.9 (Afanas'ev and Stesmans, 2000)."], "this_stack": {"electron_barrier_ev": 1.346, "hole_barrier_ev": 4.166, "r2scan_gap_at_one_k_point_ev": 0.984}, "mean_of_all_stacks": {"electron_barrier_ev": 1.882, "hole_barrier_ev": 3.63, "percent_with_a_gap": 100.0}, "partly_crystallised": false, "strongest_bragg_peak_of_the_cations": 0.197, "mean_atom_of_the_channel_faces": {"bonds_to_insulator_anions": 2.312, "bonds_to_insulator_cations": 0.188, "bonds_along_the_face": 0.0, "share_with_under_four_bonds": 0.062}, "largest_force_left_ev_angstrom": 0.073, "quench_ps": 13.8, "structure_from_learned_potential": {"lattice_angstrom": [[11.782, 0.0, 0.0], [0.0, 11.782, 0.0], [0.0, 0.0, 34.963]], "sites_fractional": [["Ga", 0.0331, 0.0461, 0.4268], ["In", 0.2723, 0.2723, 0.4319], ["Ga", 0.9869, 0.5147, 0.4103], ["In", 0.2937, 0.7816, 0.4303], ["Ga", 0.4874, 0.0113, 0.4105], ["In", 0.7217, 0.2147, 0.4229], ["Ga", 0.5062, 0.5071, 0.4135], ["In", 0.6938, 0.738, 0.4384], ["As", 0.1185, 0.3753, 0.3832], ["As", 0.3758, 0.1483, 0.3744], ["As", 0.1164, 0.8736, 0.3868], ["As", 0.3865, 0.6413, 0.3771], ["As", 0.6254, 0.3719, 0.3783], ["As", 0.8899, 0.1291, 0.3813], ["As", 0.6172, 0.8717, 0.3816], ["As", 0.8633, 0.6487, 0.3798], ["Ga", 0.0017, 0.2549, 0.3377], ["In", 0.2446, 0.9982, 0.34], ["Ga", 0.0013, 0.7548, 0.3396], ["In", 0.2505, 0.5036, 0.3385], ["Ga", 0.5037, 0.2544, 0.3351], ["In", 0.7556, 0.9994, 0.3385], ["Ga", 0.5037, 0.7544, 0.3356], ["In", 0.7568, 0.505, 0.3366], ["As", 0.1151, 0.125, 0.2948], ["As", 0.385, 0.375, 0.2948], ["As", 0.1151, 0.625, 0.2948], ["As", 0.385, 0.875, 0.2948], ["As", 0.6151, 0.125, 0.2948], ["As", 0.885, 0.375, 0.2948], ["As", 0.6151, 0.625, 0.2948], ["As", 0.885, 0.875, 0.2948], ["Ga", 0.0, 0.0, 0.2527], ["In", 0.25, 0.25, 0.2527], ["Ga", 0.0, 0.5, 0.2527], ["In", 0.25, 0.75, 0.2527], ["Ga", 0.5, 0.0, 0.2527], ["In", 0.75, 0.25, 0.2527], ["Ga", 0.5, 0.5, 0.2527], ["In", 0.75, 0.75, 0.2527], ["As", 0.1151, 0.375, 0.2106], ["As", 0.385, 0.125, 0.2106], ["As", 0.1151, 0.875, 0.2106], ["As", 0.385, 0.625, 0.2106], ["As", 0.6151, 0.375, 0.2106], ["As", 0.885, 0.125, 0.2106], ["As", 0.6151, 0.875, 0.2106], ["As", 0.885, 0.625, 0.2106], ["Ga", 0.0, 0.25, 0.1685], ["In", 0.25, 0.0, 0.1685], ["Ga", 0.0, 0.75, 0.1685], ["In", 0.25, 0.5, 0.1685], ["Ga", 0.5, 0.25, 0.1685], ["In", 0.75, 0.0, 0.1685], ["Ga", 0.5, 0.75, 0.1685], ["In", 0.75, 0.5, 0.1685], ["As", 0.1151, 0.125, 0.1264], ["As", 0.385, 0.375, 0.1264], ["As", 0.1151, 0.625, 0.1264], ["As", 0.385, 0.875, 0.1264], ["As", 0.6151, 0.125, 0.1264], ["As", 0.885, 0.375, 0.1264], ["As", 0.6151, 0.625, 0.1264], ["As", 0.885, 0.875, 0.1264], ["Ga", 0.0027, 0.9935, 0.0858], ["In", 0.2473, 0.2535, 0.0863], ["Ga", 0.9968, 0.5002, 0.0841], ["In", 0.253, 0.748, 0.0833], ["Ga", 0.5098, 0.9928, 0.0845], ["In", 0.7513, 0.248, 0.0838], ["Ga", 0.4989, 0.5024, 0.0848], ["In", 0.7557, 0.7475, 0.0818], ["As", 0.1213, 0.3834, 0.0433], ["As", 0.3932, 0.1306, 0.0496], ["As", 0.1115, 0.8692, 0.0424], ["As", 0.3945, 0.6302, 0.041], ["As", 0.6112, 0.3748, 0.0445], ["As", 0.8908, 0.1173, 0.0455], ["As", 0.6362, 0.8848, 0.0377], ["As", 0.8804, 0.6099, 0.0371], ["Ga", 0.0236, 0.2325, 0.0088], ["In", 0.2541, 0.014, 0.0124], ["Ga", 0.0285, 0.7145, 0.0006], ["In", 0.2617, 0.4987, 0.0], ["Ga", 0.482, 0.2641, 0.0032], ["In", 0.7853, 0.0087, 0.9906], ["Ga", 0.5359, 0.739, 0.0001], ["In", 0.7121, 0.5, 0.9943], ["Ga", 0.1239, 0.3454, 0.5186], ["O", 0.6932, 0.4267, 0.8672], ["O", 0.8651, 0.2843, 0.8965], ["O", 0.9196, 0.5935, 0.5307], ["Ga", 0.2741, 0.9427, 0.9048], ["O", 0.7758, 0.52, 0.7078], ["O", 0.0208, 0.2753, 0.4905], ["O", 0.9718, 0.5301, 0.4609], ["O", 0.4112, 0.0955, 0.746], ["O", 0.4758, 0.3617, 0.8445], ["O", 0.2613, 0.2569, 0.8313], ["O", 0.4351, 0.5176, 0.5197], ["Ga", 0.1929, 0.5804, 0.564], ["O", 0.8455, 0.2147, 0.6279], ["Si", 0.4365, 0.4596, 0.563], ["O", 0.4444, 0.3262, 0.5568], ["O", 0.0578, 0.9892, 0.678], ["O", 0.585, 0.5947, 0.4508], ["Ga", 0.088, 0.7148, 0.6436], ["O", 0.0432, 0.7241, 0.4863], ["O", 0.6901, 0.2757, 0.5542], ["Ga", 0.2358, 0.3383, 0.6025], ["Ga", 0.5036, 0.6527, 0.493], ["Ga", 0.937, 0.8998, 0.6512], ["O", 0.9161, 0.3556, 0.7563], ["O", 0.258, 0.5028, 0.9396], ["O", 0.474, 0.9466, 0.6097], ["Si", 0.8174, 0.5173, 0.5484], ["Ga", 0.1124, 0.4768, 0.8686], ["Si", 0.1332, 0.9129, 0.5827], ["Ga", 0.5476, 0.0708, 0.8576], ["O", 0.2093, 0.7644, 0.8333], ["O", 0.7983, 0.9042, 0.7743], ["Ga", 0.2248, 0.2267, 0.8847], ["Ga", 0.6991, 0.3303, 0.5044], ["O", 0.6089, 0.2085, 0.7523], ["Ga", 0.7193, 0.1697, 0.7852], ["Si", 0.3602, 0.2211, 0.6702], ["O", 0.7859, 0.254, 0.8219], ["Ga", 0.9101, 0.8669, 0.9315], ["O", 0.7388, 0.4735, 0.5139], ["Ga", 0.3762, 0.4029, 0.9287], ["O", 0.9504, 0.0667, 0.4712], ["O", 0.799, 0.5623, 0.7967], ["O", 0.7562, 0.8722, 0.8489], ["Ga", 0.6144, 0.1294, 0.9342], ["O", 0.3999, 0.3809, 0.9812], ["Ga", 0.3356, 0.8617, 0.8223], ["Ga", 0.8788, 0.9769, 0.7379], ["O", 0.5023, 0.7997, 0.9519], ["O", 0.9793, 0.7365, 0.8177], ["O", 0.4201, 0.0975, 0.6612], ["O", 0.0847, 0.864, 0.5432], ["O", 0.7585, 0.8735, 0.945], ["Ga", 0.5444, 0.2117, 0.5606], ["O", 0.5548, 0.7036, 0.5433], ["O", 0.6597, 0.0417, 0.8149], ["O", 0.8321, 0.953, 0.6153], ["O", 0.8573, 0.1333, 0.7542], ["Ga", 0.9767, 0.287, 0.8577], ["O", 0.0856, 0.6212, 0.8931], ["Ga", 0.73, 0.2722, 0.8693], ["O", 0.2244, 0.9924, 0.7235], ["Si", 0.4736, 0.2189, 0.7444], ["Ga", 0.0932, 0.7746, 0.8663], ["O", 0.7569, 0.1224, 0.9498], ["Ga", 0.9406, 0.61, 0.9179], ["Si", 0.8778, 0.3499, 0.9397], ["O", 0.5762, 0.2968, 0.4751], ["O", 0.6087, 0.1981, 0.8858], ["O", 0.9584, 0.6161, 0.736], ["O", 0.2366, 0.0457, 0.7957], ["O", 0.9358, 0.4737, 0.6498], ["O", 0.2155, 0.8611, 0.48], ["O", 0.8031, 0.2381, 0.4778], ["O", 0.9354, 0.7329, 0.6614], ["O", 0.5003, 0.491, 0.9042], ["O", 0.0052, 0.8723, 0.7427], ["O", 0.6398, 0.7504, 0.6239], ["O", 0.5978, 0.7316, 0.8879], ["O", 0.9044, 0.1619, 0.5415], ["Ga", 0.3347, 0.4969, 0.4774], ["Si", 0.9335, 0.6398, 0.4864], ["O", 0.4108, 0.2982, 0.7764], ["O", 0.1712, 0.0816, 0.8978], ["Ga", 0.1273, 0.1142, 0.702], ["O", 0.3634, 0.8879, 0.7726], ["O", 0.2281, 0.3872, 0.4832], ["O", 0.9757, 0.9809, 0.9574], ["O", 0.1768, 0.1051, 0.4357], ["O", 0.3446, 0.0805, 0.5712], ["Si", 0.5667, 0.8396, 0.53], ["O", 0.1997, 0.2528, 0.5582], ["O", 0.4432, 0.2745, 0.7032], ["Si", 0.7036, 0.9092, 0.8077], ["O", 0.9659, 0.4427, 0.8462], ["O", 0.106, 0.3291, 0.8878], ["Ga", 0.8308, 0.2523, 0.5746], ["Ga", 0.8828, 0.5961, 0.6823], ["O", 0.1773, 0.8155, 0.91], ["Ga", 0.5638, 0.7159, 0.8353], ["O", 0.1032, 0.6025, 0.6083], ["Ga", 0.5048, 0.6513, 0.9232], ["O", 0.8372, 0.6302, 0.8777], ["Si", 0.5555, 0.4608, 0.8612], ["O", 0.5133, 0.1525, 0.9707], ["O", 0.3506, 0.3002, 0.6329], ["Ga", 0.6886, 0.8816, 0.6059], ["O", 0.0794, 0.1806, 0.7523], ["O", 0.7592, 0.5864, 0.5819], ["O", 0.5676, 0.1613, 0.6079], ["O", 0.9748, 0.2239, 0.6949], ["O", 0.9596, 0.8397, 0.8827], ["Si", 0.9241, 0.1796, 0.4957], ["O", 0.1284, 0.0508, 0.5839], ["O", 0.2521, 0.9743, 0.9556], ["O", 0.4508, 0.1432, 0.828], ["Ga", 0.1501, 0.168, 0.8021], ["Ga", 0.6166, 0.6394, 0.5892], ["O", 0.3545, 0.6742, 0.9035], ["O", 0.5672, 0.5637, 0.8327], ["O", 0.8223, 0.7074, 0.4743], ["O", 0.4397, 0.8942, 0.5379], ["Si", 0.1421, 0.7859, 0.51], ["O", 0.6034, 0.8209, 0.8004], ["O", 0.0841, 0.3404, 0.6213], ["O", 0.2041, 0.0717, 0.5129], ["O", 0.4132, 0.7238, 0.8261], ["O", 0.5388, 0.1178, 0.5194], ["Si", 0.9519, 0.2343, 0.7416], ["Ga", 0.1094, 0.0541, 0.9466], ["O", 0.3532, 0.2679, 0.9073], ["O", 0.1629, 0.6579, 0.9811], ["Ga", 0.2728, 0.0246, 0.4691], ["O", 0.8406, 0.9838, 0.6877], ["O", 0.3579, 0.6521, 0.4696], ["O", 0.947, 0.4687, 0.9344], ["O", 0.3804, 0.9399, 0.4413], ["O", 0.372, 0.9437, 0.8653], ["O", 0.9553, 0.2685, 0.9647], ["O", 0.6402, 0.0051, 0.649], ["Si", 0.2185, 0.1153, 0.5549], ["Ga", 0.1311, 0.876, 0.7068], ["Ga", 0.2162, 0.6627, 0.9308], ["O", 0.303, 0.4768, 0.581], ["Ga", 0.9561, 0.3145, 0.6532], ["O", 0.5756, 0.8087, 0.4842], ["Si", 0.5199, 0.0586, 0.6326], ["O", 0.5929, 0.6139, 0.9703], ["Ga", 0.8603, 0.7637, 0.85], ["Ga", 0.6207, 0.8572, 0.9199], ["O", 0.584, 0.1012, 0.4433], ["Si", 0.5149, 0.1713, 0.478], ["O", 0.023, 0.1724, 0.8294], ["Ga", 0.9701, 0.7365, 0.7665], ["O", 0.2206, 0.6915, 0.5321], ["Si", 0.4008, 0.2679, 0.8214], ["O", 0.5746, 0.9961, 0.9029], ["O", 0.0973, 0.4605, 0.5529], ["Si", 0.3814, 0.9467, 0.5756], ["O", 0.3792, 0.167, 0.4687], ["O", 0.2311, 0.2078, 0.6849], ["O", 0.3925, 0.4216, 0.436], ["O", 0.8827, 0.4077, 0.5722], ["Si", 0.3147, 0.0079, 0.7595], ["O", 0.1714, 0.7455, 0.6853], ["O", 0.0621, 0.8542, 0.6176], ["O", 0.9462, 0.7254, 0.9536], ["O", 0.2464, 0.5067, 0.8469], ["Ga", 0.0101, 0.47, 0.5996], ["Ga", 0.7821, 0.0749, 0.6468], ["O", 0.7518, 0.3811, 0.9539], ["Ga", 0.8494, 0.4994, 0.7528], ["O", 0.6623, 0.9024, 0.5547], ["Ga", 0.8197, 0.5064, 0.843], ["Ga", 0.3089, 0.643, 0.8517], ["O", 0.2672, 0.8771, 0.5878], ["O", 0.5219, 0.5187, 0.5919], ["O", 0.1377, 0.1406, 0.9897]]}, "structure_after_r2scan": {"lattice_angstrom": [[11.782, 0.0, 0.0], [0.0, 11.782, 0.0], [0.0, 0.0, 34.963]], "sites_fractional": [["Ga", 0.0292, 0.0415, 0.4254], ["In", 0.2682, 0.2674, 0.4299], ["Ga", 0.983, 0.5133, 0.4092], ["In", 0.2911, 0.7768, 0.4296], ["Ga", 0.4838, 0.008, 0.4092], ["In", 0.7199, 0.2097, 0.4211], ["Ga", 0.5029, 0.5025, 0.4123], ["In", 0.6904, 0.7324, 0.4374], ["As", 0.1143, 0.3737, 0.3828], ["As", 0.3738, 0.1458, 0.3733], ["As", 0.1137, 0.8692, 0.3867], ["As", 0.3854, 0.6395, 0.3765], ["As", 0.624, 0.3688, 0.378], ["As", 0.889, 0.1281, 0.3799], ["As", 0.6145, 0.8687, 0.3814], ["As", 0.8631, 0.6507, 0.3793], ["Ga", 0.0005, 0.2543, 0.3369], ["In", 0.2419, 0.9949, 0.3398], ["Ga", 0.0017, 0.7542, 0.3386], ["In", 0.2486, 0.5016, 0.3386], ["Ga", 0.5026, 0.2532, 0.3348], ["In", 0.7531, 0.9973, 0.3385], ["Ga", 0.5024, 0.753, 0.3351], ["In", 0.7556, 0.5037, 0.3369], ["As", 0.1151, 0.125, 0.2948], ["As", 0.385, 0.375, 0.2948], ["As", 0.1151, 0.625, 0.2948], ["As", 0.385, 0.875, 0.2948], ["As", 0.6151, 0.125, 0.2948], ["As", 0.885, 0.375, 0.2948], ["As", 0.6151, 0.625, 0.2948], ["As", 0.885, 0.875, 0.2948], ["Ga", 0.0, 0.0, 0.2527], ["In", 0.25, 0.25, 0.2527], ["Ga", 0.0, 0.5, 0.2527], ["In", 0.25, 0.75, 0.2527], ["Ga", 0.5, 0.0, 0.2527], ["In", 0.75, 0.25, 0.2527], ["Ga", 0.5, 0.5, 0.2527], ["In", 0.75, 0.75, 0.2527], ["As", 0.1151, 0.375, 0.2106], ["As", 0.385, 0.125, 0.2106], ["As", 0.1151, 0.875, 0.2106], ["As", 0.385, 0.625, 0.2106], ["As", 0.6151, 0.375, 0.2106], ["As", 0.885, 0.125, 0.2106], ["As", 0.6151, 0.875, 0.2106], ["As", 0.885, 0.625, 0.2106], ["Ga", 0.0, 0.25, 0.1685], ["In", 0.25, 0.0, 0.1685], ["Ga", 0.0, 0.75, 0.1685], ["In", 0.25, 0.5, 0.1685], ["Ga", 0.5, 0.25, 0.1685], ["In", 0.75, 0.0, 0.1685], ["Ga", 0.5, 0.75, 0.1685], ["In", 0.75, 0.5, 0.1685], ["As", 0.1151, 0.125, 0.1264], ["As", 0.385, 0.375, 0.1264], ["As", 0.1151, 0.625, 0.1264], ["As", 0.385, 0.875, 0.1264], ["As", 0.6151, 0.125, 0.1264], ["As", 0.885, 0.375, 0.1264], ["As", 0.6151, 0.625, 0.1264], ["As", 0.885, 0.875, 0.1264], ["Ga", 0.0027, 0.993, 0.0854], ["In", 0.2473, 0.2534, 0.0864], ["Ga", 0.9963, 0.4997, 0.084], ["In", 0.2519, 0.7485, 0.0831], ["Ga", 0.5104, 0.9919, 0.0841], ["In", 0.7508, 0.2484, 0.0838], ["Ga", 0.4987, 0.5014, 0.084], ["In", 0.7541, 0.7489, 0.0815], ["As", 0.1188, 0.3807, 0.0426], ["As", 0.3916, 0.1288, 0.0488], ["As", 0.1101, 0.8687, 0.0408], ["As", 0.3907, 0.6276, 0.0398], ["As", 0.6072, 0.3695, 0.0428], ["As", 0.8886, 0.1159, 0.0448], ["As", 0.634, 0.8838, 0.0355], ["As", 0.8767, 0.6074, 0.0368], ["Ga", 0.0212, 0.2304, 0.0081], ["In", 0.2524, 0.0149, 0.0103], ["Ga", 0.0236, 0.713, 0.0004], ["In", 0.2557, 0.4962, 0.9987], ["Ga", 0.4732, 0.2614, 0.0016], ["In", 0.7854, 0.0103, 0.9887], ["Ga", 0.5303, 0.7348, 0.9992], ["In", 0.708, 0.4986, 0.9938], ["Ga", 0.119, 0.3386, 0.517], ["O", 0.685, 0.4155, 0.8654], ["O", 0.859, 0.275, 0.8961], ["O", 0.9144, 0.5884, 0.5299], ["Ga", 0.2637, 0.9353, 0.9031], ["O", 0.7679, 0.51, 0.7057], ["O", 0.015, 0.2682, 0.4896], ["O", 0.963, 0.5231, 0.4598], ["O", 0.4086, 0.0803, 0.7449], ["O", 0.4688, 0.3567, 0.8409], ["O", 0.2517, 0.2496, 0.8298], ["O", 0.4299, 0.5096, 0.5189], ["Ga", 0.1864, 0.5732, 0.5626], ["O", 0.8382, 0.2068, 0.6259], ["Si", 0.4293, 0.4521, 0.5622], ["O", 0.4359, 0.3184, 0.5563], ["O", 0.051, 0.9807, 0.6768], ["O", 0.5817, 0.589, 0.45], ["Ga", 0.0792, 0.7072, 0.6419], ["O", 0.0402, 0.7155, 0.4842], ["O", 0.6823, 0.2724, 0.5529], ["Ga", 0.2298, 0.3306, 0.6015], ["Ga", 0.499, 0.646, 0.4921], ["Ga", 0.93, 0.8919, 0.65], ["O", 0.9048, 0.3461, 0.7549], ["O", 0.2447, 0.4942, 0.9373], ["O", 0.4667, 0.9378, 0.6084], ["Si", 0.8114, 0.5117, 0.547], ["Ga", 0.0981, 0.4654, 0.871], ["Si", 0.1257, 0.9059, 0.581], ["Ga", 0.5405, 0.0643, 0.8562], ["O", 0.1976, 0.7497, 0.8314], ["O", 0.779, 0.8944, 0.7704], ["Ga", 0.2147, 0.2179, 0.8837], ["Ga", 0.6928, 0.3258, 0.5029], ["O", 0.6021, 0.2006, 0.753], ["Ga", 0.7138, 0.1613, 0.7856], ["Si", 0.3538, 0.2121, 0.6695], ["O", 0.7814, 0.2407, 0.8234], ["Ga", 0.9005, 0.859, 0.9302], ["O", 0.734, 0.4689, 0.5121], ["Ga", 0.3661, 0.3968, 0.9271], ["O", 0.9428, 0.0619, 0.4692], ["O", 0.7925, 0.5542, 0.7952], ["O", 0.7471, 0.8618, 0.8458], ["Ga", 0.5971, 0.1199, 0.9333], ["O", 0.3937, 0.3801, 0.9792], ["Ga", 0.3257, 0.8442, 0.8213], ["Ga", 0.8673, 0.968, 0.7367], ["O", 0.4928, 0.7938, 0.9508], ["O", 0.9687, 0.7303, 0.816], ["O", 0.4123, 0.0892, 0.6589], ["O", 0.0777, 0.856, 0.5416], ["O", 0.7493, 0.8708, 0.9421], ["Ga", 0.5379, 0.2055, 0.5589], ["O", 0.549, 0.6971, 0.5425], ["O", 0.6504, 0.0336, 0.8138], ["O", 0.8264, 0.9458, 0.6137], ["O", 0.8477, 0.1244, 0.7527], ["Ga", 0.9626, 0.2763, 0.8546], ["O", 0.0754, 0.6156, 0.8918], ["Ga", 0.7224, 0.2629, 0.871], ["O", 0.2184, 0.9822, 0.7219], ["Si", 0.4669, 0.2065, 0.7441], ["Ga", 0.0835, 0.7648, 0.8651], ["O", 0.7399, 0.1221, 0.9488], ["Ga", 0.9319, 0.6037, 0.9177], ["Si", 0.8759, 0.3465, 0.938], ["O", 0.5682, 0.2943, 0.4744], ["O", 0.5976, 0.1905, 0.8846], ["O", 0.9485, 0.6079, 0.7339], ["O", 0.2285, 0.0419, 0.793], ["O", 0.9288, 0.4666, 0.648], ["O", 0.2111, 0.8551, 0.479], ["O", 0.7974, 0.2346, 0.4763], ["O", 0.926, 0.7248, 0.6594], ["O", 0.4907, 0.4841, 0.9018], ["O", 0.993, 0.8628, 0.741], ["O", 0.6345, 0.743, 0.6229], ["O", 0.5868, 0.7254, 0.8867], ["O", 0.8948, 0.1549, 0.5399], ["Ga", 0.3315, 0.4893, 0.4763], ["Si", 0.9285, 0.6337, 0.4855], ["O", 0.3983, 0.2845, 0.7749], ["O", 0.1614, 0.0729, 0.8959], ["Ga", 0.1216, 0.104, 0.7015], ["O", 0.3488, 0.8748, 0.7716], ["O", 0.223, 0.3815, 0.4819], ["O", 0.9638, 0.9778, 0.9547], ["O", 0.1725, 0.1014, 0.4341], ["O", 0.3379, 0.0731, 0.5697], ["Si", 0.5606, 0.8329, 0.529], ["O", 0.1938, 0.246, 0.5571], ["O", 0.4389, 0.2612, 0.7025], ["Si", 0.6902, 0.9002, 0.8057], ["O", 0.9552, 0.4328, 0.8442], ["O", 0.0926, 0.314, 0.8855], ["Ga", 0.8227, 0.2463, 0.573], ["Ga", 0.8745, 0.5875, 0.6806], ["O", 0.1681, 0.808, 0.908], ["Ga", 0.5522, 0.7074, 0.8345], ["O", 0.0961, 0.5953, 0.6068], ["Ga", 0.4961, 0.6444, 0.9227], ["O", 0.829, 0.6209, 0.8768], ["Si", 0.5484, 0.4534, 0.8595], ["O", 0.4892, 0.1527, 0.9662], ["O", 0.3432, 0.293, 0.6326], ["Ga", 0.6826, 0.8741, 0.6048], ["O", 0.0702, 0.1722, 0.7498], ["O", 0.7522, 0.5792, 0.5806], ["O", 0.5611, 0.1516, 0.6058], ["O", 0.9622, 0.2169, 0.6931], ["O", 0.9496, 0.831, 0.8814], ["Si", 0.9171, 0.1736, 0.4943], ["O", 0.1211, 0.0437, 0.5821], ["O", 0.2423, 0.9662, 0.9539], ["O", 0.44, 0.1349, 0.8275], ["Ga", 0.1425, 0.163, 0.8004], ["Ga", 0.6098, 0.6316, 0.5885], ["O", 0.3454, 0.6651, 0.9025], ["O", 0.5684, 0.5564, 0.8312], ["O", 0.8181, 0.7039, 0.4741], ["O", 0.4334, 0.8871, 0.5366], ["Si", 0.1373, 0.7789, 0.5085], ["O", 0.5848, 0.817, 0.8001], ["O", 0.077, 0.3325, 0.6199], ["O", 0.1981, 0.0656, 0.5113], ["O", 0.4016, 0.7054, 0.8247], ["O", 0.5351, 0.1122, 0.5177], ["Si", 0.9422, 0.2256, 0.7399], ["Ga", 0.1009, 0.0471, 0.9456], ["O", 0.3446, 0.2645, 0.9037], ["O", 0.1549, 0.6533, 0.9795], ["Ga", 0.269, 0.0214, 0.4675], ["O", 0.8339, 0.9777, 0.686], ["O", 0.3541, 0.6448, 0.4684], ["O", 0.9539, 0.4585, 0.9289], ["O", 0.3757, 0.9359, 0.4395], ["O", 0.3593, 0.9315, 0.863], ["O", 0.9465, 0.264, 0.9646], ["O", 0.6344, 0.998, 0.6472], ["Si", 0.212, 0.1084, 0.5534], ["Ga", 0.1225, 0.8672, 0.7064], ["Ga", 0.2066, 0.6563, 0.9296], ["O", 0.2956, 0.469, 0.58], ["Ga", 0.9486, 0.3079, 0.6516], ["O", 0.5708, 0.8025, 0.4834], ["Si", 0.5132, 0.0501, 0.6309], ["O", 0.5862, 0.6093, 0.9688], ["Ga", 0.8507, 0.7542, 0.8492], ["Ga", 0.6104, 0.8501, 0.919], ["O", 0.5806, 0.0995, 0.4415], ["Si", 0.5106, 0.1674, 0.4765], ["O", 0.0118, 0.1649, 0.8252], ["Ga", 0.9595, 0.7264, 0.7653], ["O", 0.2152, 0.6847, 0.531], ["Si", 0.391, 0.2598, 0.8205], ["O", 0.5616, 0.9877, 0.9013], ["O", 0.0911, 0.4536, 0.5513], ["Si", 0.3743, 0.9392, 0.5742], ["O", 0.3751, 0.1612, 0.4671], ["O", 0.2247, 0.1983, 0.6842], ["O", 0.387, 0.4171, 0.4339], ["O", 0.8766, 0.4012, 0.5704], ["Si", 0.3076, 0.9973, 0.7586], ["O", 0.1612, 0.7384, 0.6838], ["O", 0.0544, 0.8475, 0.616], ["O", 0.9368, 0.7189, 0.9529], ["O", 0.23, 0.4942, 0.8468], ["Ga", 0.004, 0.4625, 0.5979], ["Ga", 0.7765, 0.0676, 0.645], ["O", 0.7524, 0.39, 0.9505], ["Ga", 0.8398, 0.4909, 0.7512], ["O", 0.6556, 0.8964, 0.5539], ["Ga", 0.8104, 0.4978, 0.8421], ["Ga", 0.2961, 0.6284, 0.8513], ["O", 0.2597, 0.8701, 0.5861], ["O", 0.5141, 0.5121, 0.591], ["O", 0.1327, 0.1377, 0.9871]]}, "definitions": "The barrier for holes is the channel's valence edge less the insulator's, and that for electrons is the insulator's conduction edge less the channel's. By our own rule, the glass's valence edge passes over one filled level for every 20 anions, which in oxides usually puts it 0.2 to 0.7 eV under the highest, and with nitrogen can put it further. Its conduction edge passes over up to as many empty levels that are spread over fewer than ten atoms.", "run_times": ["r²SCAN and HSE06 on the channel's crystal in our DFT code (8 atoms): 279 s on 16 vCPUs (AMD EPYC).", "melt, quench and vibrations of the glass with PET-MAD, 6 runs (122 atoms): 1,129 to 1,487 s each on 4 vCPUs (Intel Xeon).", "r²SCAN relaxation of the glass in our DFT code, 6 runs (122 atoms): 143 to 1,063 s each on 16 vCPUs (AMD EPYC, Intel Xeon).", "levels of the glass in our DFT code, once with HSE06 and twice with dielectric-dependent PBE0, 6 runs (122 atoms): 358 to 1,308 s each on 16 vCPUs (AMD EPYC, Intel Xeon).", "melt and quench of the insulator on the channel with PET-MAD, 10 runs (267 atoms): 806 to 2,492 s each on 16 vCPUs (AMD EPYC, Intel Xeon).", "r²SCAN relaxation of the stack in our DFT code, 10 runs (267 atoms): 362 to 891 s each on 16 vCPUs (AMD EPYC, Intel Xeon)."]}